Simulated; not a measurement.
{"formula": "PuS2", "space_group": "P4/nmm", "property": "electric field gradients and quadrupole couplings", "method": {"name": "r²SCAN", "program": "dft", "known_error": "In our tests on 74 crystals, none a known magnet or with a U, 83 quadrupole couplings lay typically 10% from the measured ones, but small ones can be far off, and in four salts with nearly degenerate d orbitals Fe's Mössbauer splittings were mostly 1.6 to 3 times too large."}, "notes": ["The gradients are for atoms at rest. Vzz is the tensor's principal value of largest size. A coupling is the size of eQVzz/h, for the isotope's tabulated quadrupole moment Q (Stone, IAEA, INDC(NDS)-0833, 2021). A site's number counts its element's sites in the structure's order.", "Spin–orbit coupling is left out, which can move the gradients at and beside Pu. In our tests it moved some heavy elements' by next to nothing, and Bi's in Bi₂Se₃ by over half.", "The gradients are those of the magnetic state, whose order, uneven filling of the orbitals or slight distortion can give a site a gradient or an asymmetry that the structure's symmetry forbids. Where it makes a site's atoms differ, the largest is given. An NQR line leaves out the hyperfine field of that order, which would split it.", "The remaining notes are on the crystal's structure and ground state.", "A real form can lie above another if it is made at high pressure or temperature. DFT can also misrank two forms, as r²SCAN puts rutile above anatase, and hcp Co above bcc.", "A partly filled 5f shell has several states in r²SCAN, and a calculation can end in one that is up to 0.1 eV per atom above the lowest, with another gap and another ranking of the magnetic orders.", "r²SCAN puts the filled 5f levels of plutonium too high and the empty ones too low, which can close a gap.", "r²SCAN can give a metal moments that are too large, or that the real one lacks, and can choose the wrong order."], "caution": "The crystal's structure or ground state is in some doubt; see the notes after the results.", "values": {"sites": {"Pu": {"Vzz_1e21_V_per_m2": null}, "S1": {"Vzz_1e21_V_per_m2": -9.51, "asymmetry": 0.0, "Vzz_axis": "along c", "isotope": "33S", "quadrupole_coupling_size_MHz": 16.0, "highest_NQR_line_MHz": 7.98}, "S2": {"Vzz_1e21_V_per_m2": -2.37, "asymmetry": 0.0, "Vzz_axis": "along c (towards a neighbouring Pu)", "isotope": "33S", "quadrupole_coupling_size_MHz": 3.98, "highest_NQR_line_MHz": 1.99}}}, "structure": {"origin_choice": 2, "cell": {"a": 3.966, "c": 7.858}, "sites": [["Pu", "2c", 0.25, 0.25, 0.2698], ["S", "2a", 0.75, 0.25, 0], ["S", "2c", 0.25, 0.25, 0.6396]], "relaxed_in": "r²SCAN", "starting_structure": "a calculated one from the Materials Project"}, "ground_state": {"method": "r²SCAN", "program": "dft", "energy_above_hull_meV_per_atom": 66, "magnetic_order": "antiferromagnetic", "kind_of_order_is_decided_in_this_method": false}, "notes_on_the_results": {"notes": ["In 10²¹ V/m², Vzz comes out as −2.24 (asymmetry 0.00) at Pu. That isn't given as a value, since the f shell may be partly filled, and this calculation can't be relied on for which of its orbitals are filled.", "By Löwdin's projections, S1's p orbital along the axis of Vzz holds 1.55 electrons, and the two across it 1.35 each on average; S2's p orbital along the axis of Vzz holds 1.55 electrons, and the two across it 1.50 each on average. These counts move charge from anions to cations, so they compare only between sites with like neighbours, and to about 0.03 electron. In our tests an imbalance of under 0.2 electron followed the gradient poorly.", "The remaining notes are on the crystal's structure and ground state.", "Another structure of this formula, one from Alexandria in space group Pbcm, lies 53 meV per atom below the crystal.", "The ground state's moments on plutonium are the spins alone, without the orbital moments that spin–orbit coupling brings. The real moments on plutonium, and their order, may be quite different, or they may vanish.", "The magnetic order is undecided, since the lowest states are too close to rank with confidence."]}, "run_times": {"this_property": ["r²SCAN single point with electric field gradients, 2 runs (12 atoms, spin-polarised): 21 s (392 k-points) and 25 s (768 k-points) on 16 vCPUs (AMD EPYC).", "r²SCAN single point (12 atoms, 392 k-points, spin-polarised): 25 s on 16 vCPUs (AMD EPYC).", "Together these used 19 vCPU-minutes."]}}